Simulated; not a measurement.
{"formula": "TbFe2Si2", "space_group": "I4/mmm", "property": "surface energy and work function", "of": {"face": "(1 0 3)", "termination": "Fe, with Si at 0.24 Å beneath it as cut"}, "method": {"name": "r²SCAN on a slab", "program": "our DFT code", "known_error": "In our r²SCAN tests on four faces of Fe and Ni, work functions were 0.25 to 1.0 eV too low, and Fe's mean surface energy matched measurement; other magnets' are untested."}, "notes": ["The slab was started in the crystal's magnetic order, and no other was tried at the face.", "The surface stress is rough: in our test on one face of a metal, it went from 0.8 to 1.9 N/m with the mesh and the thickness.", "The moments are sizes, for each element's outermost atoms, however deep those lie. Each is within a sphere whose radius is about 0.4 of its atom's shortest bond, so a change in that bond at the face changes the value by that alone.", "The slab is bare and stoichiometric. A learned potential (PET-OMat) chose its cut and starting positions, from which r²SCAN relaxed it. A reconstruction may have been missed, and no other thickness was tried.", "The remaining notes are on the crystal's structure and ground state.", "Tb is calculated as trivalent, with its 4f electrons held in the core, so their moment and levels are left out. Its PAW file is pslibrary's, regenerated with an added f projector that was set by agreement with VASP.", "r²SCAN can give a metal moments that are too large, or that the real one lacks, and can choose the wrong order."], "values": {"surface_energy_J_per_m2": 1.63, "work_function_eV": 3.9, "tensile_surface_stress_averaged_over_directions_N_per_m": 0.5, "outer_atoms_move_out_from_slab_middle_A": {"Fe": -0.38}, "moment_within_spheres_of_topmost_atoms_μB": {"Fe": 2.55}, "their_moment_within_spheres_in_the_crystal_μB": {"Fe": 2.61}}, "structure": {"cell": {"a": 3.87, "c": 10.448}, "sites": [["Tb", "2a", 0, 0, 0], ["Fe", "4d", 0, 0.5, 0.25], ["Si", "4e", 0, 0, 0.3855]], "relaxed_in": "r²SCAN", "starting_structure": "a calculated one from the Materials Project", "slab": {"atoms": 25, "thickness_A": 12.9, "surface_cell": {"a": 3.87, "b": 8.05, "gamma": 103.9}}}, "ground_state": {"method": "r²SCAN", "program": "our DFT code", "energy_above_hull_meV_per_atom": 0, "magnetic_order_without_4f_moments": "ferromagnetic"}, "notes_on_the_results": {"notes": ["The cut breaks 19.9 Tb–Fe (3.25 Å), 13.2 Tb–Si (2.99 Å), 6.6 Fe–Fe (2.74 Å), 6.6 Fe–Si (2.40 Å) and 3.3 Si–Si (2.39 Å) bonds per nm², for the two new faces together."]}, "run_times": {"this_property": ["The learned potential PET-OMat, first guess at the structure, which DFT may not use (5 atoms): 14 s on 4 vCPUs (AMD EPYC).", "The learned potential PET-OMat, screening and relaxations of candidate slabs, 3 runs (at most 96 atoms): from 30 s (1 face) to 2.2 min (12 faces) on 16 vCPUs (AMD EPYC), summing to 3.4 min.", "Our DFT code, r²SCAN relaxation in a fixed cell, 5 runs (spin-polarised, cell with vacuum): from 35 s (15 atoms, 100 k-points, 5 steps) to 2.1 min (25 atoms, 50 k-points, 6 steps) on 16 vCPUs (AMD EPYC), summing to 7.0 min.", "Our DFT code, r²SCAN single point, 8 runs (spin-polarised): from 25 s (10 atoms, 1,260 k-points) to 2.4 min (30 atoms, 70 k-points, cell with vacuum) on 16 vCPUs (AMD EPYC), summing to 9.6 min.", "Our DFT code, r²SCAN single point, 2 runs (5 atoms, 2,548 k-points, spin-polarised): 53 s to 1.9 min each on 4 vCPUs (AMD EPYC).", "Together these used 5.5 vCPU-hours.", "These runs were for 5 cuts of its faces together."]}}